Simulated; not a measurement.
{"formula": "Sc4Co2Au", "space_group": "R-3m", "property": "magnetic ground state among collinear orders", "method": {"name": "r²SCAN", "program": "dft", "known_error": "On metals of V to Ni other than oxides and halides in our tests, it told rightly whether a magnet has a net moment or is an antiferromagnet in 82 of 96, made strong magnets' net moments 14% too large on average, and gave moments to 13 of 22 that have no magnetic order. Its competing phases and elements may have used any of our builds. Put on one zero, their energies agreed within 0.13 meV per atom in nine of ten, but about one magnetic run in fifty ended in another state."}, "notes": ["The moments are spins alone, and a site's is that within a sphere whose radius is about 0.4 of its atom's shortest bond.", "A label such as Sc1 counts that element's sites, in the structure's order.", "The values with spin–orbit coupling rest on a further run, with no atom moved and the spins started along c. All the others leave it out.", "r²SCAN puts the magnetic metals Cr, Fe and Co too low in energy beside many of their compounds, so one that has been made can seem unstable, most of all where that element is among its competing phases.", "Plain r²SCAN's moments in the antiferromagnetic metals that we tested were about right where the measured ones are large, but 1 to 2 μB too high where those are about 2 μB or less. Plain r²SCAN also gives moments, small or large, to many metals that have no magnetic order."], "caution": "Some of these results are doubtful; see the notes after them.", "values": {"magnetic_order": "antiferromagnetic", "kind_of_order_is_decided_in_this_method": true, "net_moment_μB_per_formula_unit": 0.0, "site_moments_μB": {"Sc1": [0.17, -0.17], "Sc2": [0.03, -0.03], "Co": [1.08, -1.08]}, "with_spin_orbit": {"sizes_of_spin_moments_μB": {"Sc": {"from": 0.03, "to": 0.17}, "Co": 1.08}}, "without_it_on_the_same_k_points": {"sizes_of_spin_moments_μB": {"Sc": {"from": 0.03, "to": 0.17}, "Co": 1.08}}, "list_of_orders": [{"order": "the ground state's order (spins opposed in 2/3 of the Co–Co pairs at 4.31 Å and 1/3 at 4.58 Å)", "energy_meV_per_magnetic_atom": -30}, {"order": "spins opposed in 2/3 of the Co–Co pairs at 4.31 Å and 2/3 at 4.58 Å", "energy_meV_per_magnetic_atom": -23}, {"order": "spins opposed in none of the Co–Co pairs at 4.31 Å and all at 4.58 Å", "energy_meV_per_magnetic_atom": -16.3}, {"order": "spins opposed in 1/3 of the Co–Co pairs at 4.31 Å and 1/3 at 4.58 Å", "energy_meV_per_magnetic_atom": -10.2}, {"order": "spins opposed in all of the Co–Co pairs at 4.31 Å and all at 4.58 Å", "energy_meV_per_magnetic_atom": -7.6}, {"order": "parallel spins on Co", "energy_meV_per_magnetic_atom": 0}]}, "structure": {"cell": {"a": 4.518, "c": 21.713}, "sites": [["Sc", "6c", 0, 0, 0.1315], ["Sc", "6c", 0, 0, 0.3838], ["Co", "6c", 0, 0, 0.2539], ["Au", "3a", 0, 0, 0]], "relaxed_in": "r²SCAN", "starting_structure": "a guess, made by putting other elements into a known structure and scaling its cell"}, "ground_state": {"method": "r²SCAN", "program": "dft", "energy_above_hull_meV_per_atom": 156}, "notes_on_the_results": {"notes": ["By their coarse meshes of k-points, the list's energies can be several meV off.", "Spins are opposed in 2/3 of the Co–Co pairs at 4.32 Å and in 2/3 at 4.52 Å. The spins form (101) layers 2.0 Å apart, two up and two down.", "This is the lowest state found from nine collinear starts. The list's distances and energies, per Co, are from rougher runs with fewer k-points, on the structure relaxed from parallel spins. With the two compared states relaxed and with the full k-points, this state lies 35 meV per Co below the state whose large Co spins are parallel. The list leaves out further states, from −5.0 up.", "In its magnetic order, a distortion strains the crystal by up to 0.4% and shifts atoms by up to 0.02 Å, which is averaged out in the structure that is given."]}}